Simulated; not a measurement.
{"formula": "K3Mn2Cl7", "space_group": "I4/mmm", "property": "refractive index and optical absorption", "method": {"name": "r²SCAN+U+rVV10 by independent particles, moved to HSE06's gap, without excitons, local fields, phonons or spin–orbit coupling", "program": "dft", "known_error": "We have no test on magnets, and in our tests on 54 other crystals with direct gaps over 1.2 eV, it missed the refractive index measured below the gap by 3% on average."}, "notes": ["In a magnet one shift for all transitions is crude, and those within an ion's own shell, which colour many such crystals, are missing.", "The onsets share the error of HSE06's gap. We have no test on such salts of divalent manganese, and in our tests on ten ionic halides without moments, to which it gave 4 to 6 eV, HSE06 was 1.1 to 2.6 eV narrower than the measured band gap.", "The remaining notes are on the crystal's structure and ground state.", "In our tests on five chlorides and bromides, the gap in r²SCAN with a U was up to 1.5 eV too narrow.", "r²SCAN+U+rVV10 can choose the wrong magnetic order, or give one to a crystal that really has none."], "structure": {"cell": {"a": 4.997, "c": 25.327}, "sites": [["K", "2a", 0, 0, 0], ["K", "4e", 0, 0, 0.1807], ["Mn", "4e", 0, 0, 0.399], ["Cl", "2b", 0, 0, 0.5], ["Cl", "4e", 0, 0, 0.3014], ["Cl", "8g", 0, 0.5, 0.0964]], "relaxed_in": "r²SCAN+U+rVV10 (U = 1.7 eV on Mn)", "starting_structure": "a calculated one from the Materials Project"}, "values": {"refractive_index_at_long_wavelengths": 1.69, "electronic_permittivity": 2.84, "refractive_index_at_589_nm": 1.71, "birefringence_at_long_wavelengths": 0.005, "birefringence_at_589_nm": 0.006, "abbe_number": 40, "onset_of_direct_absorption_at_1_per_μm_eV": 5.66, "onset_above_band_gap_eV": 0.19, "onset_of_direct_absorption_at_10_per_μm_eV": 5.81, "direct_absorption_at_589_nm_per_μm": 0, "efficiency_of_an_ideal_solar_cell_0.5_μm_thick_by_direct_absorption_percent": 0.0}, "ground_state": {"method": "r²SCAN+U+rVV10", "program": "dft", "energy_above_hull_meV_per_atom": 19, "magnetic_order": "antiferromagnetic"}, "notes_on_the_results": {"notes": ["Every transition is moved up by 0.86 eV, which makes the least direct gap 5.61 eV, as in HSE06. The band gap in HSE06 is 5.46 eV, and without phonons nothing is absorbed between the two.", "The transition across r²SCAN+U+rVV10's least direct gap is weak: its Kane energy 2|p|²/m is 0.06 eV, as a mean over polarisations (0.01 across c and 0.17 along c). That is summed over the 2 transitions within about 0.03 eV of the lowest. The first transition at that point whose mean Kane energy is 1 eV or more lies 0.94 eV higher.", "The polarisations' onsets lie close together: their spread, from where one reaches 1 per μm to where all do, is 0.05 eV.", "Up to 13 eV, the mean ε₂, smoothed, has peaks of 0.75 at 5.9 eV, 2.9 at 7.1 eV, 3.8 at 10.4 eV and 3.7 at 11.1 eV."]}, "run_times": {"this_property": ["HSE06 single point with band energies (24 atoms, 15 k-points, bands at 8 k-points, spin-polarised): 98 s on 16 vCPUs (AMD EPYC).", "r²SCAN+U+rVV10 single point with independent-particle optics, 2 runs (24 atoms, 64 k-points, spin-polarised): 52 s (1 k-point for the optics, 84 empty bands) and 22 min (134 empty bands) on 16 vCPUs (AMD EPYC).", "Together these used 6.6 vCPU-hours."]}}